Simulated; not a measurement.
{"material": "A free film of polar orthorhombic (Pca2₁) ZrO2 with (111) faces, 5 layers of cations thick, at its crystal's own lattice, with 4 × (H2O taken up) on each face of the cell, with 1 × (H⁺ taken off on the polarisation's positive face and H⁺ added on its negative one) in the cell", "series": ["A free film of a compound in the phase polar orthorhombic (Pca2₁) with (111) faces, 5 layers of cations thick, at its crystal's own lattice, with 4 × (H2O taken up) on each face of the cell, with 1 × (H⁺ taken off on the polarisation's positive face and H⁺ added on its negative one) in the cell. What changes is the compound.", "A free film of polar orthorhombic (Pca2₁) ZrO2 with (111) faces, at its crystal's own lattice, with 4 × (H2O taken up) on each face of the cell, with 1 × (H⁺ taken off on the polarisation's positive face and H⁺ added on its negative one) in the cell. What changes is the thickness.", "A free film of polar orthorhombic (Pca2₁) ZrO2 with (111) faces, 5 layers of cations thick, at its crystal's own lattice, with n × (H2O taken up) on each face of the cell, with 1 × (H⁺ taken off on the polarisation's positive face and H⁺ added on its negative one) in the cell. What changes is the number n.", "A free film of polar orthorhombic (Pca2₁) ZrO2 with (111) faces, 5 layers of cations thick, at its crystal's own lattice, with 4 × (H2O taken up) on each face of the cell. What changes is what cancels the polarisation's bound charge."], "method": "Plane-wave PAW DFT in VASP 6.6.1, with static nuclei and a 600 eV cutoff, on a neutral periodic film of Zr20O48H16 with 14 Å of vacuum and a dipole correction. It was cut from the crystal's r²SCAN+rVV10 structure (indexed on a cell of 5.273, 5.062 and 5.085 Å at 90.0°, 90.0° and 90.0°), with a face of 7.175 × 7.310 Å at 60.8°. Energies are on a 1×2 k-mesh that is shifted off Γ. Levels are on a 2×2 one with Γ, which can miss a band's edge, and so are HSE06's energies, as differences from r²SCAN+rVV10's. One-shot HSE06 is HSE06's energy and levels on r²SCAN+rVV10's orbitals, without self-consistency. There is no vibrational energy, substrate or electrode. The learned potential PET-MAD, with an electrostatic term of ours, relaxed 1645 arrangements of a face on 1 cut of the crystal, with the inside held, and then 48 whole films. It also relaxed 5 starts made from the forms that like films take at another thickness or strain, in a smaller cell or in a like compound. With steps from PET-MAD, r²SCAN+rVV10 relaxed 6 structures, and this is the lowest that keeps the phase. The others ended +0.02, +0.02, +0.03, +0.06 and +0.06 eV from it. No larger cell was searched, and no other phase unless this film or a like one fell into it. Every atom was free, with no symmetry. The other functionals' values are single points on that structure and on its crystal's. By our own marks, a film keeps its phase if at most a twentieth of its middle layers' bonds break, as few are new, and as vectors they lie within 0.35 Å of the crystal's on average. A bond that moves by over 1.2 Å counts as broken.", "known_errors": ["We have no measured energy for this sort of ending.", "The crystals' ionisation energies in HSE06, one-shot or self-consistent, against 9 from photoemission on oxides and GaN: 7% off on average (our mark is 10%), and 3 are too large in size; the changes between them are 71% off (mark 50%), and 24 of 27 go the right way. This missed our marks.", "A search with twice the effort, from another seed, found a lower form, by over 0.02 J/m², in 3 of 34 films with an ending or moved ions that keep their phase. The largest gain was 0.09 J/m², or 8% of their mean surface energy.", "The records give the forms so found, but a film with no such start may have missed as much.", "With hydrogen on the faces, the levels depend on which of several nearly tied arrangements is lowest. In 33 of our first 94 watered films with several forms, those within 0.1 eV of each other differed by over 0.5 eV in the vacuum's step, and by up to 1.9 eV, or 30% of an ionisation energy.", "In PBEsol, Quantum ESPRESSO's energies for each area differ from VASP's by 1.1% on average, in 82 of our bare films.", "On average over the 319 of our bare ZrO2 films that had both, one-shot HSE06 differs from self-consistent HSE06 by 0.2% in the energy for each area, +0.05 eV (+0.6%) in the ionisation energy and +0.12 eV (+2.4%) in the gap."], "doubts": ["Some of these results are doubtful; see the notes after them."], "thickness_at_the_crystal's_density_nm": 1.48, "r²SCAN+rVV10_phase": "Of the 53 bonds that its middle has as cut, it has broken 0, and it has made 0 new. As vectors they lie 0.03 Å from the crystal's. The coordination there is 6.8. So it keeps its phase.", "energies": {"about": "The film's energy over that of its crystal and the gases, for the area of its two faces, so it's their mean. The cell takes up 8 H2O, as free molecules at 0 K.", "surface_energy_J_per_m2": {"r²SCAN+rVV10": -0.319, "r²SCAN": -0.338, "PBEsol": -0.399, "LDA": -0.732, "one-shot HSE06": -0.181}, "the_compound's_usual_phase": "monoclinic (P2₁/c)", "the_film's_energy_over_that_phase's_crystal_and_the_gases_meV_per_cation": {"r²SCAN+rVV10": -56.4, "r²SCAN": -46.6, "PBEsol": -61.6, "LDA": -169.0, "one-shot HSE06": 10.8}, "its_own_crystal's_part_of_that_meV_per_cation": {"r²SCAN+rVV10": 34.8, "r²SCAN": 50.0, "PBEsol": 52.3, "LDA": 40.1, "one-shot HSE06": 62.4}, "coverage": "8.74 × (H2O taken up) per nm²", "energy_of_the_change_from_the_bare_film_eV": {"for": "the whole cell", "r²SCAN+rVV10": -10.898, "r²SCAN": -9.634, "PBEsol": -9.652, "LDA": -12.945, "one-shot HSE06": -8.146, "methods_agree_on_the_sign": "yes"}}, "r²SCAN+rVV10_stress": {"about": "The film's stress beyond its crystal's, as the mean of its two faces. It's positive where a face would shrink, and x is along the cell's first axis.", "surface_stress_N_per_m": {"xx": 1.11, "yy": 0.73, "xy": -0.02}}, "r²SCAN+rVV10_polarisation": {"the_crystal's_bound_charge_by_formal_charges": "0.91 e on each face of the cell (32 μC/cm²), positive on the bottom", "opposite_charge_of_the_moved_ions_e": 1, "cations'_mean_shift_against_the_anions_along_x_y_and_the_normal_A": {"in_the_crystal": [0.205, -0.115, -0.169], "in_the_film's_middle": [0.21, -0.12, -0.181]}, "about_that_shift": "The film's is the crystal's, plus the mean change in each middle cation's offset from the centre of the 8 anions that are its nearest in the unstrained crystal. ", "that_shift_in_the_middle_along_the_crystal's_as_percent_of_it": 104}, "levels_eV": {"the_top's_vacuum_over_the_bottom's": {"r²SCAN+rVV10": -0.83, "r²SCAN": -0.83, "PBEsol": -0.81, "LDA": -0.82}, "about_the_edges": "Against the vacuum beside each face. The film's own edges are its last filled and first empty levels, wherever in the film they lie. The crystal's edges are those of the bulk, placed by the mean potential at the middle layers' cations, so they leave out surface states and confinement.", "the_film's_own_edges": {"r²SCAN+rVV10": {"top": {"ionisation_energy": 5.48, "electron_affinity": 1.01}, "bottom": {"ionisation_energy": 6.32, "electron_affinity": 1.85}, "gap": 4.47}, "one-shot HSE06": {"top": {"ionisation_energy": 6.24, "electron_affinity": 0.54}, "bottom": {"ionisation_energy": 7.07, "electron_affinity": 1.37}, "gap": 5.7}}, "the_crystal's_edges": {"r²SCAN+rVV10": {"top": {"ionisation_energy": 5.42, "electron_affinity": 1.03}, "bottom": {"ionisation_energy": 6.25, "electron_affinity": 1.87}, "gap": 4.39}, "one-shot HSE06": {"top": {"ionisation_energy": 6.16, "electron_affinity": 0.56}, "bottom": {"ionisation_energy": 7.0, "electron_affinity": 1.39}, "gap": 5.6}}, "change_in_the_crystal's_ionisation_energy_from_the_bare_film_as_the_faces'_mean": {"r²SCAN+rVV10": -1.6, "one-shot HSE06": -1.61, "methods_agree_on_the_sign": "yes"}}, "r²SCAN+rVV10_structure": {"about": "Coordinations are Hoppe's effective ones, with their weighted bond lengths. An anion's charge is Bader's, with its hydrogens'. A face's anions are those down to 1.2 Å under its outer layer of cations.", "space_group_within_0.05_A": "P1", "its_cut_leaves_two_like_faces": false, "the_crystal": {"coordination": 6.8, "bond_A": 2.148, "bader_charge_e": 2.68, "anions": ["4 O on 3 cations at 2.12 Å, -1.33 e", "4 O on 4 cations at 2.19 Å, -1.35 e"]}, "layers_of_cations_from_the_top": {"coordination": [6.7, 6.7, 6.8, 6.7, 6.9], "bond_A": [2.148, 2.148, 2.149, 2.151, 2.17], "bader_charge_e": [2.68, 2.68, 2.68, 2.68, 2.68]}, "spacings_between_them_A": [2.957, 2.964, 2.96, 2.949], "their_changes_from_the_crystal's_percent": [-0.3, -0.1, -0.2, -0.6], "each_face's_anions_and_any_foreign_ones_inside": {"top": ["4 O on 3 cations at 2.13 Å, -1.32 e", "2 O on 4 cations at 2.19 Å, -1.34 e", "1 OH on 1 cation at 2.18 Å, -0.69 e", "2 OH on 2 cations at 2.22 Å, -0.71 e", "1 OH2 on 0 cations, -0.01 e", "2 OH2 on 1 cation at 2.35 Å, +0.00 e"], "bottom": ["4 O on 3 cations at 2.14 Å, -1.31 e", "2 O on 4 cations at 2.20 Å, -1.34 e", "1 OH on 1 cation at 2.12 Å, -0.70 e", "3 OH on 2 cations at 2.28 Å, -0.71 e", "1 OH on 3 cations at 2.29 Å, -0.69 e", "1 OH2 on 1 cation at 2.36 Å, +0.01 e"]}, "cell_A": [[7.175, 0.0, 0.0], [3.572, 6.378, 0.0], [0.0, 0.0, 33.1]], "fractional_positions": {"H": "0.6999 0.4158 0.7892; 0.6063 0.4310 0.7442; 0.9317 0.1508 0.7429; 0.8216 0.5465 0.7353; 0.1622 0.0495 0.7263; 0.2985 0.5874 0.7248; 0.8075 0.7561 0.7147; 0.3108 0.3216 0.7066; 0.6552 0.1134 0.7041; 0.9552 0.1284 0.2453; 0.7605 0.9270 0.2372; 0.3733 0.8354 0.2357; 0.8367 0.4344 0.2343; 0.5887 0.4112 0.2300; 0.0217 0.6047 0.2244; 0.2363 0.5964 0.2108", "O": "0.7421 0.3937 0.7613; 0.0434 0.0223 0.7300; 0.8900 0.6024 0.7170; 0.4344 0.4744 0.7158; 0.2532 0.2441 0.6917; 0.7151 0.9879 0.6876; 0.3165 0.8586 0.6722; 0.7968 0.3217 0.6693; 0.1248 0.6544 0.6578; 0.6728 0.6904 0.6373; 0.1325 0.1745 0.6250; 0.4980 0.2708 0.6249; 0.9177 0.9532 0.6018; 0.3959 0.6506 0.5919; 0.9848 0.5402 0.5874; 0.4687 0.9928 0.5825; 0.7999 0.3356 0.5681; 0.3272 0.3621 0.5463; 0.7921 0.8619 0.5369; 0.1686 0.9520 0.5346; 0.5817 0.6339 0.5106; 0.0473 0.3416 0.5022; 0.6462 0.2264 0.4986; 0.1317 0.6772 0.4947; 0.4581 0.0212 0.4798; 0.9875 0.0448 0.4567; 0.4510 0.5420 0.4466; 0.8241 0.6408 0.4449; 0.2356 0.3155 0.4221; 0.7046 0.0295 0.4132; 0.3081 0.9096 0.4093; 0.7918 0.3614 0.4045; 0.1158 0.7077 0.3928; 0.6483 0.7343 0.3663; 0.1111 0.2277 0.3571; 0.4693 0.3292 0.3563; 0.8924 0.9973 0.3315; 0.3412 0.7397 0.3276; 0.9759 0.6011 0.3211; 0.4482 0.0458 0.3130; 0.7488 0.4089 0.3112; 0.3054 0.4179 0.2784; 0.7733 0.9050 0.2660; 0.0835 0.0599 0.2627; 0.4430 0.7095 0.2518; 0.9073 0.4995 0.2485; 0.6833 0.2644 0.2358; 0.0928 0.6934 0.2193", "Zr": "0.9982 0.9940 0.6582; 0.4780 0.5369 0.6532; 0.9871 0.4702 0.6531; 0.4600 0.0171 0.6464; 0.6616 0.6711 0.5671; 0.6468 0.1649 0.5655; 0.1395 0.2155 0.5611; 0.1291 0.7041 0.5598; 0.3215 0.3566 0.4783; 0.3088 0.8458 0.4749; 0.7998 0.9002 0.4731; 0.7884 0.3862 0.4690; 0.9809 0.0368 0.3879; 0.9699 0.5327 0.3866; 0.4622 0.5823 0.3832; 0.4480 0.0712 0.3799; 0.6447 0.7160 0.2997; 0.6249 0.2173 0.2967; 0.1166 0.2917 0.2966; 0.1282 0.7526 0.2882"}}, "notes_on_the_results": {"doubts": ["Some of its molecules are on no cation, and can turn at little cost, so its levels and the vacuum's step are those of just one of many nearly tied arrangements."]}, "run_times": ["a crystal's r²SCAN+rVV10 relaxation in VASP, with steps from PET-MAD, 2 runs (12 atoms): 274 to 1,361 s each on 16 vCPUs (AMD EPYC).", "a search of the faces with the learned potential PET-MAD, 5 runs (60 to 84 atoms): 288 to 1,529 s each on 16 vCPUs (AMD EPYC, Intel Xeon).", "a film's r²SCAN+rVV10 relaxation in VASP, with steps from PET-MAD, 9 runs (60 to 84 atoms): 636 to 2,165 s each on 16 vCPUs (AMD EPYC, Intel Xeon).", "relaxations with the learned potential PET-MAD, 3 runs (60 to 84 atoms): 60 to 103 s each on 8 vCPUs (AMD EPYC, Intel Xeon).", "a film's single points in VASP, in r²SCAN+rVV10, r²SCAN, PBEsol and the LDA, with Bader's charges by critic2, 2 runs (60 to 84 atoms): 1,668 to 2,123 s each on 16 vCPUs (AMD EPYC).", "a film's one-shot HSE06 single point in VASP, after one in r²SCAN+rVV10 (84 atoms): 1,692 s on 32 vCPUs (AMD EPYC).", "a crystal's single points in VASP, in r²SCAN+rVV10, r²SCAN, PBEsol and the LDA, with Bader's charges by critic2 (12 atoms): 209 s on 8 vCPUs (Intel Xeon).", "a crystal's one-shot HSE06 single point in VASP, after one in r²SCAN+rVV10, 3 runs (12 atoms): 171 to 297 s each on 8 vCPUs (AMD EPYC).", "a crystal's single points in VASP, in r²SCAN+rVV10, r²SCAN, PBEsol and the LDA, with Bader's charges by critic2, 2 runs (12 atoms): 179 to 240 s each on 16 vCPUs (AMD EPYC).", "a film's one-shot HSE06 single point in VASP, after one in r²SCAN+rVV10 (60 atoms): 1,203 s on 16 vCPUs (AMD EPYC).", "a molecule's r²SCAN+rVV10 relaxation in VASP, and its single points in the other functionals (3 atoms): 457 s on 16 vCPUs (AMD EPYC)."]}